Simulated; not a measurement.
{"formula": "Cd0.75Pb0.25S", "space_group": "P6_3mc", "property": "random alloy", "of": {"alloy": "Cd1-xPbxS", "x": 0.25}, "method": {"name": "r²SCAN+rVV10 on a special quasirandom cell of 96 atoms, at 0 K and without the entropy of mixing; the gap is HSE06's without spin–orbit coupling, self-consistent on one k-point, plus what a dense mesh adds in the end members, and with degenerate band edges averaged", "program": "The DFT code, and icet 4.0 for the arrangement", "known_error": "In our tests on 14 alloys of tetrahedral semiconductors, the gap (with spin–orbit coupling, where that was calculated) was on average 0.2 eV narrower than the measured one (mostly at low temperature)."}, "notes": ["The distances are means over each shared site's 4 nearest atoms in the structure that is given, and leave out any bond that the cell has formed since.", "The formation energy is relative to hcp Cd, fcc Pb and orthorhombic S₈.", "Coordinates of k are in the reciprocal axes of the conventional cell."], "caution": "Some of these results are doubtful; see the notes after them.", "structure": {"cell": {"a": 4.302, "c": 6.599}, "sites": [[{"Cd": 0.75, "Pb": 0.25}, "2b", "1/3", "2/3", 0], ["S", "2b", "1/3", "2/3", 0.3878]], "relaxed_in": "r²SCAN+rVV10", "starting_structure": "one between the relaxed CdS and PbS, both begun in the structure of CdS, which is a measured one from the Crystallography Open Database"}, "values": {"band_gap_eV": 2.12, "band_gap_with_spin_orbit_eV": 2.06, "gap_type": null, "bowing_at_this_x_eV": null, "end_members_gaps_in_this_structure_eV": {"CdS": 2.23}, "mixing_energy_meV_per_atom": 38.3, "interaction_parameter_eV_per_shared_site": 0.409, "formation_energy_eV_per_atom": -0.68, "density_g_per_cm3": 5.29, "volume_Å3_per_atom": 26.38, "volume_above_vegards_law_percent": -1.4, "mean_lengths_of_the_given_structures_bonds_Å": {"Cd–S": 2.54, "Pb–S": 2.85}}, "ground_state": {"method": "r²SCAN+rVV10", "program": "dft", "energy_above_hull_meV_per_atom": 77}, "notes_on_the_results": {"notes": ["The cell didn't keep the structure that is given, since its atoms moved up to 1.5 Å from their sites, so its values are those of a distorted form.", "The valence top has only 6% of its weight near k = (0.13, 0.13, 0.21) and the conduction bottom has only 39% of its weight at Γ, unlike an end member's, so the gap counts as neither direct nor indirect. It may be narrower in a larger cell.", "The gap with spin–orbit coupling is HSE06's, less the 0.06 eV that the coupling takes from r²SCAN+rVV10's gap in this cell.", "The bowing has no value, since the end members' structures differ too much. Taken as they stand, the gaps would give 4.97 eV.", "That figure is of the gap from near k = (0.13, 0.13, 0.21) to Γ, which is 2.75 eV in CdS and 3.96 in PbS.", "In the form that it relaxes to, PbS has a gap of 1.93 eV.", "PbS relaxes far from this structure, into space group P6_3/mmc, and the mixing energy and Vegard's law are taken from that form.", "By a learned potential, PbS would distort in this structure and gain 18 meV per atom. Its energy and volume leave that out, while the alloy's cell was free to distort, so the mixing energy may be too low, and the departure from Vegard's law may be the distortion's.", "Among measured and predicted phases the hull is of CdS (P6_3mc) and PbS (Fm-3m), and lies 39 meV per atom below those end members.", "The structure is the supercell's average, in CdS's symmetry, and the atoms lie up to 1.52 Å from its sites. A learned potential took the relaxation's first steps, and DFT finished it."]}, "run_times": {"this_property": ["r²SCAN+rVV10 single point, 2 runs (4 atoms): 6 s (144 k-points, spin-polarised) and 7 s (486 k-points) on 4 vCPUs (AMD EPYC).", "r²SCAN+rVV10 relaxation (4 atoms, 144 k-points, 5 steps): 4 s on 4 vCPUs (AMD EPYC 9R45).", "r²SCAN+rVV10 single point with band energies, 2 runs (4 atoms, 144 k-points): 6 s (bands at 3 k-points) and 7 s (bands at 64 k-points) on 4 vCPUs (AMD EPYC).", "The learned potential PET-MAD, first guess at the structure, which DFT may not use (4 atoms): 12 s on 4 vCPUs (AMD EPYC).", "r²SCAN+rVV10 single point, 4 runs (4 atoms): from 7 s (192 k-points) to 10 s (100 k-points, spin-polarised) on 4 vCPUs (AMD EPYC), summing to 34 s.", "r²SCAN+rVV10 relaxation, 6 runs (4 atoms): from 6 s (100 k-points, 3 steps) to 13 s (75 k-points, 11 steps) on 4 vCPUs (AMD EPYC), summing to 51 s.", "r²SCAN+rVV10 relaxation (96 atoms, 2×2×2 k-mesh, 8 steps): 3.7 min on 16 vCPUs (AMD EPYC).", "r²SCAN+rVV10 single point with band energies, 5 runs (4 atoms): from 5 s (100 k-points, bands at 24 k-points) to 7 s (100 k-points, bands at 70 k-points) on 4 vCPUs (AMD EPYC), summing to 30 s.", "r²SCAN+rVV10 single point with band energies (96 atoms, 1 k-point, bands at 7 k-points): 74 s on 16 vCPUs (AMD EPYC).", "The learned potential PET-MAD, relaxations of the shaken end members, with the choice of their supercell (96 atoms): 2.3 min on 4 vCPUs (AMD EPYC).", "HSE06 single point with band energies, 4 runs (4 atoms, bands at 4 k-points): from 14 s (100 k-points) to 23 s (144 k-points) on 16 vCPUs (AMD EPYC), summing to 71 s.", "icet and the learned potential PET-MAD, search for a special quasirandom structure, and its relaxation to start DFT from (96 atoms): 2.6 min on 4 vCPUs (AMD EPYC).", "r²SCAN+rVV10+SOC single point with band energies, 2 runs (4 atoms, 24 k-points, bands at 4 k-points): 9 to 13 s each on 4 vCPUs (AMD EPYC).", "r²SCAN+rVV10+SOC single point with band energies (96 atoms, 1 k-point, bands at 2 k-points): 2.6 min on 16 vCPUs (AMD EPYC).", "HSE06 single point with unfolded bands (96 atoms, 1 k-point, bands at 2 k-points): 24 min on 32 vCPUs (AMD EPYC).", "Together these used 16 vCPU-hours.", "Its runs, timed or not, include those on its pure end members."]}}